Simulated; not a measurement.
{"material": "amorphous SiO₂/largely crystalline HfO₂ with an oxide layer of 75% Li and 25% Ta", "family": "dipole layers between amorphous silica and largely crystalline hafnia", "design": {"dopant": "Ta", "codopant": "Li", "share": 75}, "added_cations_1e14_per_cm2": {"Li": 5.44, "Ta": 1.81}, "method": "Learned potentials made this structure. NEP89 quenched the two films, and PET-MAD relaxed them, and then, with every mass set to 25 u, melted the middle of the stack at 5000 K, held it at 3200 K for 4.5 ps, cooled it to 1400 K in 9 ps and then to 100 K, and relaxed it. r²SCAN at 500 eV (PAW, Γ point, dipole correction) then relaxed it for up to 12 steps, towards 0.12 eV/Å. Atoms tagged 0 stayed where the potentials put them, and those tagged 2 moved as one body. The undoped stacks' and crystalline oxides' values were calculated beforehand in the DFT code, with the same PAW files. A threshold shift is the vacuum step of a blank, which is the same stack with a layer of HfO₂, less this stack's.", "check_against_measurements": "This method missed its check: for six elements, differences between mean shifts were 0.32 V off, where 0.25 was allowed and predicting no change gives 0.44. That supports a large change's direction, and not its size. The other quantities are unchecked. No measured shift was compared for Li.", "limits": "There is no silicon channel, gate metal or fixed charge, and the layer was put at the interface by hand. The potentials have no explicit long-range electrostatics. PET-MAD's energies favour large dipoles more than r²SCAN's do, so it probably exaggerates differences between layers. The slab's free faces can set its gap. The melt's height is fixed by an assumed volume for each oxide, which the added thickness mostly repeats.", "note": "This is one small glass. Its step scatters from glass to glass by 0.6 to 1.2 V, depending on the layer, so only the mean of many is a prediction. A state's shares are as the DFT code divides it among the atoms, and another division would give other shares.", "zero_of_the_shifts": "The blank only adds HfO₂ to HfO₂, which should shift nothing, yet its vacuum step lies 0.26 ± 0.05 V from that of the stack with no layer, for an unknown cause. So the zero of these shifts is unsure by about that much, and those from the blank were mostly more negative than the measured ones.", "threshold_shift_of_all_cells_V": {"mean": -0.899, "standard_error": 0.077, "cells": 127, "mean_from_the_stack_with_no_layer": -0.644}, "r2SCAN": {"vacuum_step_hafnia_less_silica_eV": -0.692, "slab_gap_eV": 3.582, "highest_filled_state_shares": {"Si": 0.05, "O": 0.93, "Hf": 0.0, "Li": 0.02, "Ta": 0.0}, "lowest_empty_state_shares": {"Si": 0.02, "O": 0.36, "Hf": 0.09, "Li": 0.01, "Ta": 0.52}, "threshold_shift_V": -0.935, "largest_force_left_eV_per_angstrom": 0.117, "dopants": {"Li": {"effective_coordination_number": 3.03, "oxygen_bond_angstrom": 1.92, "share_of_its_oxygens_on_Si": 0.2, "share_of_its_oxygens_on_Hf": 0.8}, "Ta": {"effective_coordination_number": 4.68, "oxygen_bond_angstrom": 1.92, "share_of_its_oxygens_on_Si": 0.2, "share_of_its_oxygens_on_Hf": 0.7}}, "Si_O_Si_bridges": 43, "oxygens_on_one_Si": 10, "O_O_bonds": 0}, "structure_from_the_learned_potentials": {"cell_angstrom": [10.5, 10.5, 28.0], "elements": "Si Si O O Si O O Si O Si Si Si O O O O Si Si O O O O Si O O O O O Si O Si O O O O O Si O Si O Si O O O O O O O O O Si O Si Si Si Si O Si O O O O O Si Si O O O O O O Si O O O O O O Hf O O O O O Hf O O Hf O Hf O O Hf O O O Hf Hf O Hf Hf O O Hf O O O O Hf Hf O Hf Hf Hf O O O O Hf O O O O O O O Hf O Hf Hf O O Hf O O O O Hf Hf Hf O Hf O O Li Ta O O O Li O O O Li O Li Ta Li O Li", "tags": "1001111011100101110100101010010110101001110001111110100011100001001110101122122121122222211111211212222112122221212111122211111121222121212111221111111111111111", "positions_angstrom": [[5.104, 5.434, 13.945], [10.06, 7.42, 6.388], [2.42, 7.739, 7.526], [3.575, 8.149, 9.875], [7.415, 9.684, 12.471], [0.668, 3.435, 9.625], [6.365, 6.221, 9.772], [6.4, 3.985, 6.934], [7.314, 8.253, 13.247], [1.628, 1.113, 12.123], [6.941, 2.637, 11.672], [7.18, 6.887, 6.082], [9.618, 8.591, 7.44], [2.928, 1.518, 13.0], [2.889, 2.609, 8.45], [0.526, 9.539, 10.052], [0.886, 3.7, 11.21], [7.442, 5.106, 9.613], [6.654, 5.325, 5.992], [0.011, 4.976, 11.747], [2.307, 5.9, 5.731], [6.117, 7.909, 5.351], [3.854, 4.627, 11.406], [0.992, 3.598, 6.924], [4.382, 4.059, 10.014], [8.722, 7.001, 5.522], [1.248, 6.644, 10.172], [6.251, 1.048, 8.498], [8.091, 9.01, 7.805], [4.827, 4.47, 12.674], [3.432, 8.661, 8.376], [2.161, 0.928, 10.604], [0.813, 10.263, 12.557], [0.709, 1.144, 8.372], [7.182, 3.975, 10.807], [4.889, 4.062, 7.504], [10.237, 6.305, 10.782], [2.571, 5.163, 8.205], [4.986, 8.916, 5.976], [2.328, 8.194, 12.149], [1.538, 0.125, 9.329], [8.907, 9.88, 11.855], [0.806, 8.001, 5.484], [0.138, 6.085, 7.149], [6.625, 2.439, 6.353], [4.367, 10.1, 13.721], [7.612, 1.503, 10.692], [10.075, 7.659, 11.727], [7.681, 2.869, 13.104], [8.998, 5.837, 9.862], [2.581, 7.292, 10.866], [2.778, 10.134, 8.369], [10.375, 9.29, 11.559], [1.266, 2.675, 8.259], [3.678, 4.028, 8.571], [6.469, 0.862, 6.873], [3.668, 6.203, 11.29], [4.535, 1.22, 13.221], [6.367, 9.825, 11.138], [7.447, 4.266, 8.134], [7.717, 10.283, 6.817], [4.834, 8.659, 7.582], [3.55, 8.438, 5.289], [6.963, 0.296, 9.851], [1.484, 5.181, 6.979], [7.299, 7.582, 7.567], [0.535, 2.369, 12.133], [7.946, 9.636, 9.27], [5.423, 1.911, 12.013], [5.354, 0.035, 5.949], [1.283, 7.885, 14.744], [2.321, 7.546, 5.912], [5.076, 9.47, 17.956], [7.219, 3.262, 16.37], [3.51, 4.312, 22.659], [5.955, 7.806, 22.707], [6.952, 0.591, 19.097], [6.275, 6.054, 20.895], [7.392, 0.806, 21.175], [2.857, 4.281, 16.862], [3.554, 6.051, 20.699], [9.133, 1.732, 18.016], [2.467, 7.903, 18.881], [8.809, 9.554, 20.698], [7.392, 4.305, 21.181], [8.763, 7.806, 22.656], [3.509, 0.807, 22.65], [2.143, 7.803, 21.177], [5.95, 0.801, 22.7], [7.43, 1.862, 14.825], [6.78, 0.703, 16.562], [6.498, 8.615, 15.963], [7.315, 9.495, 17.835], [1.381, 6.291, 16.882], [8.756, 0.808, 22.651], [6.686, 5.851, 14.003], [0.174, 8.077, 16.512], [10.057, 6.054, 22.284], [9.898, 7.39, 18.173], [2.144, 4.305, 21.181], [4.808, 9.552, 22.279], [6.274, 2.556, 20.893], [1.029, 9.554, 20.897], [5.771, 4.644, 16.961], [0.375, 4.458, 14.78], [5.954, 4.301, 22.711], [9.097, 9.598, 16.84], [8.802, 2.559, 20.699], [4.806, 6.052, 22.286], [2.14, 0.806, 21.179], [3.553, 2.562, 20.7], [8.573, 6.021, 18.423], [7.395, 7.804, 21.18], [3.11, 2.582, 18.124], [1.024, 6.053, 20.89], [7.143, 0.234, 13.651], [1.159, 9.824, 16.953], [7.249, 7.749, 18.965], [7.326, 2.398, 18.238], [8.761, 4.312, 22.657], [3.556, 9.552, 20.694], [1.023, 2.554, 20.889], [2.424, 0.827, 19.043], [4.691, 6.187, 17.83], [2.198, 4.231, 19.139], [9.422, 1.629, 15.085], [10.263, 0.921, 16.724], [9.829, 4.686, 17.551], [10.056, 9.553, 22.286], [2.778, 5.958, 18.323], [0.705, 7.802, 22.707], [0.699, 0.806, 22.708], [4.805, 2.554, 22.286], [3.652, 0.957, 16.847], [0.704, 4.302, 22.707], [7.313, 4.354, 18.943], [3.512, 7.805, 22.649], [2.938, 9.698, 17.983], [10.054, 2.555, 22.284], [3.027, 8.359, 14.054], [3.599, 8.902, 15.995], [4.998, 10.469, 15.813], [6.279, 9.553, 20.887], [8.802, 6.056, 20.698], [9.961, 3.051, 13.754], [0.868, 4.35, 16.519], [4.89, 4.57, 15.261], [4.215, 6.792, 14.026], [1.16, 2.431, 16.96], [0.238, 6.33, 14.036], [9.283, 7.243, 15.147], [7.286, 6.125, 16.695], [5.198, 1.74, 14.627], [4.952, 7.807, 16.851], [5.102, 3.044, 18.061], [5.178, 10.335, 19.577], [7.457, 7.301, 14.934], [5.547, 6.836, 19.3], [2.409, 3.97, 11.641], [5.606, 7.652, 10.375]]}, "structure_after_r2SCAN": {"cell_angstrom": [10.5, 10.5, 28.0], "elements": "Si Si O O Si O O Si O Si Si Si O O O O Si Si O O O O Si O O O O O Si O Si O O O O O Si O Si O Si O O O O O O O O O Si O Si Si Si Si O Si O O O O O Si Si O O O O O O Si O O O O O O Hf O O O O O Hf O O Hf O Hf O O Hf O O O Hf Hf O Hf Hf O O Hf O O O O Hf Hf O Hf Hf Hf O O O O Hf O O O O O O O Hf O Hf Hf O O Hf O O O O Hf Hf Hf O Hf O O Li Ta O O O Li O O O Li O Li Ta Li O Li", "tags": "1001111011100101110100101010010110101001110001111110100011100001001110101122122121122222211111211212222112122221212111122211111121222121212111221111111111111111", "positions_angstrom": [[5.049, 5.4, 13.859], [10.06, 7.42, 6.388], [2.42, 7.739, 7.526], [3.576, 8.096, 9.85], [7.352, 9.643, 12.396], [0.621, 3.444, 9.585], [6.313, 6.227, 9.742], [6.4, 3.985, 6.934], [7.19, 8.194, 13.099], [1.553, 1.114, 12.099], [6.87, 2.626, 11.618], [7.18, 6.887, 6.082], [9.618, 8.591, 7.44], [2.838, 1.544, 12.978], [2.889, 2.609, 8.45], [0.488, 9.536, 10.022], [0.822, 3.683, 11.173], [7.393, 5.112, 9.601], [6.654, 5.325, 5.992], [-0.01, 4.989, 11.699], [2.307, 5.9, 5.731], [6.117, 7.909, 5.351], [3.767, 4.598, 11.376], [0.992, 3.598, 6.924], [4.372, 4.069, 10.004], [8.722, 7.001, 5.522], [1.171, 6.655, 10.066], [6.251, 1.048, 8.498], [8.091, 9.01, 7.805], [4.758, 4.421, 12.609], [3.432, 8.661, 8.376], [2.13, 0.914, 10.596], [0.744, 10.268, 12.544], [0.709, 1.144, 8.372], [7.119, 3.967, 10.765], [4.889, 4.062, 7.504], [10.19, 6.306, 10.725], [2.571, 5.163, 8.205], [4.986, 8.916, 5.976], [2.212, 8.242, 12.022], [1.519, 0.113, 9.322], [8.862, 9.842, 11.819], [0.806, 8.001, 5.484], [0.138, 6.085, 7.149], [6.625, 2.439, 6.353], [4.265, 10.077, 13.579], [7.597, 1.493, 10.678], [10.03, 7.641, 11.679], [7.61, 2.862, 13.043], [8.944, 5.827, 9.832], [2.497, 7.285, 10.792], [2.778, 10.134, 8.369], [10.342, 9.271, 11.533], [1.266, 2.675, 8.259], [3.678, 4.028, 8.571], [6.469, 0.862, 6.873], [3.501, 6.16, 11.298], [4.446, 1.201, 13.126], [6.317, 9.807, 11.054], [7.447, 4.266, 8.134], [7.717, 10.283, 6.817], [4.834, 8.659, 7.582], [3.55, 8.438, 5.289], [6.956, 0.29, 9.83], [1.484, 5.181, 6.979], [7.299, 7.582, 7.567], [0.437, 2.351, 12.068], [7.972, 9.653, 9.257], [5.35, 1.89, 11.922], [5.354, 0.035, 5.949], [1.206, 7.758, 14.57], [2.321, 7.546, 5.912], [4.9, 9.416, 17.772], [7.113, 3.207, 16.276], [3.157, 4.286, 22.397], [5.602, 7.781, 22.445], [6.729, 0.583, 18.869], [5.922, 6.029, 20.632], [7.039, 0.781, 20.912], [2.705, 4.229, 16.684], [3.201, 6.026, 20.436], [9.044, 1.568, 17.901], [2.188, 7.853, 18.641], [8.456, 9.528, 20.436], [7.04, 4.28, 20.918], [8.41, 7.781, 22.393], [3.156, 0.782, 22.388], [1.791, 7.778, 20.914], [5.597, 0.776, 22.437], [7.326, 1.82, 14.739], [6.67, 0.624, 16.394], [6.384, 8.563, 15.814], [7.222, 9.466, 17.655], [1.183, 6.208, 16.708], [8.404, 0.783, 22.389], [6.633, 5.783, 13.847], [0.06, 7.993, 16.315], [9.704, 6.029, 22.022], [9.718, 7.354, 17.98], [1.791, 4.28, 20.919], [4.456, 9.527, 22.016], [5.921, 2.531, 20.63], [0.676, 9.53, 20.634], [5.625, 4.57, 16.895], [0.184, 4.391, 14.659], [5.601, 4.276, 22.448], [8.974, 9.525, 16.631], [8.45, 2.534, 20.436], [4.453, 6.027, 22.024], [1.787, 0.781, 20.917], [3.2, 2.537, 20.438], [8.401, 5.993, 18.228], [7.042, 7.778, 20.918], [2.918, 2.54, 17.948], [0.672, 6.028, 20.627], [7.053, 0.2, 13.55], [1.044, 9.742, 16.699], [7.026, 7.715, 18.738], [7.305, 2.373, 18.122], [8.408, 4.286, 22.394], [3.204, 9.526, 20.432], [0.67, 2.529, 20.627], [2.112, 0.785, 18.803], [4.51, 6.152, 17.642], [1.861, 4.204, 18.879], [9.309, 1.574, 14.963], [10.168, 0.823, 16.56], [9.624, 4.589, 17.43], [9.703, 9.528, 22.023], [2.601, 5.909, 18.132], [0.352, 7.777, 22.444], [0.347, 0.781, 22.446], [4.453, 2.529, 22.023], [3.5, 0.916, 16.714], [0.351, 4.277, 22.444], [7.059, 4.357, 18.735], [3.16, 7.78, 22.386], [2.764, 9.649, 17.828], [9.702, 2.53, 22.021], [2.942, 8.302, 13.931], [3.457, 8.867, 15.832], [4.863, 10.438, 15.696], [5.927, 9.528, 20.624], [8.45, 6.031, 20.436], [9.764, 3.0, 13.63], [0.679, 4.276, 16.395], [4.812, 4.538, 15.162], [4.192, 6.779, 13.922], [1.014, 2.366, 16.767], [0.118, 6.214, 13.868], [9.18, 7.194, 14.956], [7.153, 6.074, 16.515], [5.107, 1.711, 14.527], [4.814, 7.763, 16.652], [4.91, 2.982, 17.92], [4.975, 10.396, 19.289], [7.349, 7.242, 14.799], [5.323, 6.926, 19.028], [2.354, 3.882, 11.585], [5.613, 7.666, 10.416]]}, "run_times": ["melt and quench of 2 cells with the learned potential PET-MAD, 64 runs (160 atoms): 2,686 to 5,239 s each on 4 vCPUs (AMD EPYC, Intel Xeon).", "r²SCAN relaxation, 127 runs (160 atoms): 99 to 911 s each on 16 vCPUs (AMD EPYC, Intel Xeon).", "HSE06 single point, 3 runs (160 atoms): 622 to 738 s each on 16 vCPUs (Intel Xeon)."]}